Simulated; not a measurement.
{"formula": "SrYMnS4", "space_group": "P-1", "property": "band gap", "method": {"name": "HSE06, without phonons or spin–orbit coupling", "program": "dft", "known_error": "In our tests on 44 magnetic insulators of 3d metals, HSE06 missed the measured gap, mostly an edge of absorption, by 0.7 eV on average, and was usually too wide."}, "notes": ["Whether the gap is direct is judged in the zone of the magnetic cell, which is twice as large as the crystal's primitive cell and folds its bands.", "The remaining notes are on the crystal's structure and ground state.", "r²SCAN can choose the wrong magnetic order, or give one to a crystal that really has none."], "values": {"band_gap_eV": 1.58, "gap_type": "indirect", "least_direct_gap_eV": 1.63}, "structure": {"cell": {"a": 6.457, "b": 6.79, "c": 7.985, "alpha": 105.35, "beta": 91.57, "gamma": 103.15}, "sites": [["Sr", "2i", 0.2034, 0.2751, 0.4492], ["Y", "2i", 0.1873, 0.2795, 0.9419], ["Mn", "2i", 0.3562, 0.798, 0.8299], ["S", "2i", 0.0323, 0.5399, 0.7789], ["S", "2i", 0.2325, 0.9784, 0.6526], ["S", "2i", 0.2703, 0.9848, 0.1116], ["S", "2i", 0.494, 0.4927, 0.2176]], "relaxed_in": "r²SCAN", "starting_structure": "a calculated one from the Alexandria database"}, "ground_state": {"method": "r²SCAN", "program": "dft", "energy_above_hull_meV_per_atom": 86, "band_gap_eV": 1.07, "magnetic_order": "antiferromagnetic"}, "notes_on_the_results": {"notes": ["The remaining notes are on the crystal's structure and ground state.", "The crystal's relaxation began in space group P2_1/m with 14 atoms in the primitive cell, and didn't keep that symmetry."]}, "run_times": {"this_property": ["HSE06 single point with band energies (28 atoms, 12 k-points, bands at 8 k-points, spin-polarised): 3.0 min on 32 vCPUs (Intel Xeon).", "PBEsol+U single point (28 atoms, 6 k-points, spin-polarised): 30 s on 4 vCPUs (Intel Xeon).", "PBEsol+U single point (28 atoms, 6 k-points, spin-polarised): 8 s on 16 vCPUs (Intel Xeon).", "PBEsol+U search for the lowest filling of the orbitals (28 atoms, 6 k-points, spin-polarised, light settings): 25 s on 4 vCPUs (Intel Xeon).", "HSE06 single point with band energies (28 atoms, 12 k-points, bands at 8 k-points, spin-polarised): 24 min on 32 vCPUs (Intel Xeon).", "Together these used 15 vCPU-hours."]}}